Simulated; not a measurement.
{"material": "amorphous Hf₀.₇Mg₀.₃O₁.₇ on monolayer WSe₂", "family": "amorphous insulators on monolayer channels", "design": {"channel": "WSe2", "host": "Hf", "guest": "Mg", "share": 0.3, "nitrogen": 0}, "what": "one periodic stack of amorphous Hf₀.₇Mg₀.₃O₁.₇ and monolayer WSe₂, with two interfaces", "formula": "Hf33Mg14W12H8O84Se24", "method": "A stack is periodic, with one perfect trigonal prismatic sheet of 12 formula units between the two faces of a film of the insulator. The film was melted and quenched alone by the learned potential PET-MAD, with every mass set to 25 u, and four hydrogens on each face, which extra anions balance (two H₂O in an oxide). Restraints kept it within 21 Å, the anions apart, and each hydrogen on an anion near its face. That potential, with D3's dispersion, laid the sheet on the film and set the stack's height. Then r²SCAN+rVV10 relaxed its atoms for up to about eight steps at Γ, and r²SCAN at one other k-point lined up the sheet and the film's middle by the potentials at their atoms. The insulator's edges are medians over 6 cells of the glass alone, which PET-MAD quenched and r²SCAN relaxed. They are from PBE0 with 1/ε∞ of exact exchange, in one snapshot of PET-MAD's zero-point and 300 K vibrations. The sheet is cut from the 2H crystal, as r²SCAN+rVV10 relaxes that. Its edges are the free sheet's in HSE06, each moved as spin–orbit coupling moves r²SCAN's. The code is our DFT code, but for the crystal, the spin–orbit shifts and the glass's ε∞, which are VASP's.", "check_against_measurements": {"summary": "This method failed its check, against 20 barriers for holes by photoemission on MoS₂ and WS₂ of one or more layers. A change of insulator was 1.31 eV off (root mean square), where 0.5 was allowed and predicting no change gives 1.28. The values were 1.0 eV off, and the worst, one each of TiO₂ and ZnO, 2.5 eV. Three changes of channel on silica were 0.95 eV off, against 0.57. Six conduction edges by internal photoemission were from 0.4 eV too low to 1.4 eV too high. These figures are from before hydrogen was tethered to the anions in the melt. The channel's gap, which the barrier for electrons subtracts, is unchecked, as are the density, the permittivity and the bonds.", "properties": {}}, "caveats": ["The barriers rest on the dipoles of the film's faces, which the potential and the assumed amount of hydrogen set, and the standard errors leave that out. The potential feels no long-range field, and nothing keeps a film unpolarised. So a stack's barriers are for the film's middle, between faces whose own can differ by 2 eV. An insulator that is grown on a sheet may meet it quite differently, and its screening of the sheet's gap isn't included.", "A stack has a gap if r²SCAN gives it over 0.3 eV at its one k-point. The others are averaged in, and the mean is unsound if they are the majority.", "By our own rule, a cell is partly crystallised if its cations' strongest Bragg peak is over half a perfect crystal's. Glassy ones have 0.15 to 0.4 of it, and some lie between.", "The hybrid's gaps of these glasses can miss those of real films by about 2 eV either way. Silica's is 9.9 eV against a measured 8.9 (Afanas'ev and Stesmans, 2000).", "The quick quench leaves defects in some films, such as molecules of water, or silicon with under four anions."], "this_stack": {"electron_barrier_ev": 1.961, "hole_barrier_ev": 2.362, "r2scan_gap_at_one_k_point_ev": 2.296}, "mean_of_all_stacks": {"electron_barrier_ev": 1.982, "hole_barrier_ev": 2.342, "percent_with_a_gap": 100.0}, "partly_crystallised": false, "strongest_bragg_peak_of_the_cations": 0.223, "closest_pair_across_without_hydrogen": {"atoms": "Se–O", "angstrom": 3.01}, "hydrogens_on_no_anion": 0, "oxygens_with_two_or_more_hydrogens": 1, "quench_ps": 14.4, "structure_from_learned_potential": {"lattice_angstrom": [[11.424, 0.0, 0.0], [-5.712, 9.894, 0.0], [0.0, 0.0, 25.736]], "sites_fractional": [["W", 0.1829, 0.6681, 0.0668], ["Se", 0.8493, 0.3325, 0.0017], ["Se", 0.8495, 0.3348, 0.1309], ["W", 0.3493, 0.0008, 0.0673], ["Se", 0.0179, 0.6688, 0.0015], ["Se", 0.016, 0.6672, 0.1311], ["W", 0.1818, 0.167, 0.0666], ["Se", 0.8502, 0.8354, 0.002], ["Se", 0.8493, 0.8334, 0.1317], ["W", 0.3495, 0.5004, 0.0667], ["Se", 0.0155, 0.167, 0.0022], ["Se", 0.0165, 0.1683, 0.1319], ["W", 0.516, 0.8336, 0.0675], ["Se", 0.1829, 0.5008, 0.0023], ["Se", 0.1831, 0.5012, 0.131], ["W", 0.5151, 0.3334, 0.0662], ["Se", 0.1833, 0.0007, 0.0022], ["Se", 0.1823, 0.0008, 0.1316], ["W", 0.6837, 0.6691, 0.0662], ["Se", 0.3487, 0.3337, 0.0018], ["Se", 0.3486, 0.3331, 0.1307], ["W", 0.8503, 0.0007, 0.0674], ["Se", 0.5159, 0.6679, 0.0022], ["Se", 0.5164, 0.6662, 0.1314], ["W", 0.6829, 0.1675, 0.0669], ["Se", 0.3508, 0.8347, 0.0027], ["Se", 0.349, 0.8342, 0.1319], ["W", 0.8522, 0.5015, 0.0655], ["Se", 0.5159, 0.1668, 0.0025], ["Se", 0.5166, 0.1688, 0.1315], ["W", 0.0161, 0.8341, 0.0667], ["Se", 0.6827, 0.5009, 0.0016], ["Se", 0.6862, 0.5017, 0.1286], ["W", 0.0159, 0.3339, 0.0667], ["Se", 0.6834, 0.9995, 0.0034], ["Se", 0.6829, 0.0013, 0.1319], ["O", 0.4244, 0.5635, 0.6589], ["O", 0.3536, 0.9874, 0.878], ["Hf", 0.5859, 0.7906, 0.3422], ["Hf", 0.7054, 0.521, 0.6359], ["O", 0.236, 0.4079, 0.7319], ["Hf", 0.1014, 0.7933, 0.3439], ["Hf", 0.5473, 0.4014, 0.5264], ["O", 0.9948, 0.1188, 0.2809], ["O", 0.0693, 0.8454, 0.7162], ["Hf", 0.2725, 0.2347, 0.6107], ["O", 0.8436, 0.0228, 0.5813], ["O", 0.5721, 0.1549, 0.7866], ["O", 0.7932, 0.8478, 0.4837], ["O", 0.2754, 0.4886, 0.2818], ["O", 0.2176, 0.9737, 0.3137], ["Hf", 0.8311, 0.515, 0.4317], ["O", 0.5226, 0.1616, 0.2838], ["Hf", 0.2236, 0.5336, 0.674], ["O", 0.2757, 0.0696, 0.5925], ["O", 0.0997, 0.0841, 0.6559], ["Mg", 0.7517, 0.0894, 0.7343], ["Mg", 0.6399, 0.7975, 0.8006], ["O", 0.6476, 0.9584, 0.3012], ["Hf", 0.3191, 0.6649, 0.8013], ["Mg", 0.096, 0.3132, 0.2939], ["Mg", 0.9603, 0.0133, 0.3446], ["O", 0.7259, 0.5999, 0.3918], ["O", 0.264, 0.5991, 0.5982], ["Mg", 0.1776, 0.5584, 0.5275], ["O", 0.7957, 0.7878, 0.7809], ["O", 0.4983, 0.9926, 0.5911], ["Hf", 0.4428, 0.4619, 0.7269], ["Mg", 0.6446, 0.3616, 0.2718], ["O", 0.6427, 0.6018, 0.5731], ["O", 0.903, 0.1208, 0.4762], ["O", 0.5578, 0.3385, 0.5994], ["O", 0.6511, 0.5857, 0.7019], ["O", 0.0124, 0.3959, 0.2461], ["Hf", 0.445, 0.4771, 0.2896], ["O", 0.6153, 0.6663, 0.2944], ["Hf", 0.5043, 0.1575, 0.4539], ["O", 0.2862, 0.2508, 0.2865], ["O", 0.7735, 0.8961, 0.3789], ["O", 0.1377, 0.5271, 0.8264], ["O", 0.8771, 0.7218, 0.6492], ["O", 0.9967, 0.8578, 0.556], ["O", 0.9094, 0.1863, 0.671], ["O", 0.3414, 0.8524, 0.7886], ["O", 0.0621, 0.4121, 0.3525], ["Hf", 0.1368, 0.8527, 0.4888], ["O", 0.1033, 0.0128, 0.4714], ["Mg", 0.8153, 0.7007, 0.5266], ["O", 0.4029, 0.7921, 0.3438], ["O", 0.4852, 0.3468, 0.7696], ["Hf", 0.8209, 0.3203, 0.668], ["Hf", 0.0044, 0.4845, 0.7668], ["Mg", 0.7792, 0.6515, 0.3186], ["Hf", 0.2463, 0.5894, 0.3427], ["O", 0.8403, 0.4656, 0.6085], ["O", 0.3647, 0.7733, 0.6744], ["O", 0.3416, 0.9711, 0.4762], ["O", 0.7765, 0.1361, 0.3898], ["O", 0.6197, 0.239, 0.5195], ["Mg", 0.9714, 0.2799, 0.4177], ["O", 0.6452, 0.3404, 0.4219], ["Hf", 0.8601, 0.7083, 0.7334], ["O", 0.1928, 0.6367, 0.7372], ["O", 0.7908, 0.2185, 0.5929], ["O", 0.6779, 0.9844, 0.7973], ["O", 0.6064, 0.0779, 0.8977], ["O", 0.5712, 0.0078, 0.4609], ["O", 0.6922, 0.384, 0.6926], ["O", 0.5362, 0.4335, 0.2299], ["Hf", 0.2155, 0.2069, 0.4444], ["Mg", 0.5499, 0.4342, 0.3985], ["Hf", 0.9531, 0.0047, 0.5226], ["O", 0.1938, 0.743, 0.5333], ["Mg", 0.8395, 0.7841, 0.417], ["Mg", 0.0913, 0.2264, 0.6992], ["O", 0.9439, 0.8254, 0.3447], ["O", 0.5405, 0.79, 0.4231], ["Hf", 0.5239, 0.9757, 0.8327], ["Hf", 0.4597, 0.6055, 0.5808], ["O", 0.9042, 0.4005, 0.4625], ["Hf", 0.675, 0.0089, 0.6235], ["O", 0.9126, 0.588, 0.7693], ["O", 0.9486, 0.5827, 0.3683], ["O", 0.1634, 0.3413, 0.6356], ["O", 0.2669, 0.642, 0.4216], ["Hf", 0.9883, 0.2328, 0.5946], ["O", 0.3963, 0.2282, 0.4968], ["O", 0.7622, 0.5058, 0.5118], ["Hf", 0.9415, 0.4774, 0.3021], ["O", 0.382, 0.405, 0.5633], ["Hf", 0.5124, 0.2258, 0.7215], ["O", 0.6861, 0.9266, 0.6889], ["Hf", 0.3954, 0.571, 0.4467], ["O", 0.4731, 0.0543, 0.3784], ["Hf", 0.0679, 0.8995, 0.6348], ["Hf", 0.2523, 0.8475, 0.716], ["O", 0.8534, 0.296, 0.7531], ["Hf", 0.7285, 0.9839, 0.4423], ["O", 0.523, 0.5054, 0.4653], ["O", 0.5209, 0.377, 0.3268], ["Hf", 0.646, 0.1145, 0.331], ["Hf", 0.3939, 0.859, 0.421], ["O", 0.3887, 0.2987, 0.6775], ["O", 0.109, 0.1806, 0.5525], ["O", 0.544, 0.8016, 0.6028], ["Mg", 0.472, 0.1409, 0.5766], ["O", 0.7754, 0.299, 0.3066], ["O", 0.6479, 0.1373, 0.6799], ["O", 0.1951, 0.8257, 0.6359], ["O", 0.2301, 0.3876, 0.4552], ["O", 0.8197, 0.5399, 0.2731], ["O", 0.3862, 0.6452, 0.5151], ["O", 0.0212, 0.4608, 0.6834], ["O", 0.0163, 0.3931, 0.5519], ["O", 0.4223, 0.5589, 0.3645], ["O", 0.1877, 0.8214, 0.4115], ["O", 0.9436, 0.7175, 0.4622], ["O", 0.0803, 0.169, 0.3893], ["O", 0.3631, 0.0409, 0.7097], ["Hf", 0.825, 0.3676, 0.5386], ["O", 0.1395, 0.6612, 0.3023], ["Mg", 0.5301, 0.753, 0.6865], ["Hf", 0.3752, 0.1509, 0.327], ["O", 0.4764, 0.7789, 0.8491], ["O", 0.3652, 0.2136, 0.4008], ["O", 0.4693, 0.6518, 0.7597], ["Hf", 0.3381, 0.8079, 0.5963], ["H", 0.2091, 0.1907, 0.2654], ["H", 0.0777, 0.4517, 0.2203], ["H", 0.9275, 0.0883, 0.2541], ["H", 0.5862, 0.4968, 0.2027], ["H", 0.258, 0.9255, 0.8757], ["H", 0.3762, 0.0219, 0.9131], ["H", 0.666, 0.2228, 0.7932], ["H", 0.699, 0.1099, 0.9066]]}, "structure_after_r2scan": {"lattice_angstrom": [[11.424, 0.0, 0.0], [-5.712, 9.894, 0.0], [0.0, 0.0, 25.736]], "sites_fractional": [["W", 0.2005, 0.6717, 0.0659], ["Se", 0.8661, 0.336, 0.0003], ["Se", 0.8659, 0.3376, 0.1306], ["W", 0.3668, 0.0042, 0.0664], ["Se", 0.0347, 0.6719, 0.0004], ["Se", 0.0332, 0.67, 0.1308], ["W", 0.1992, 0.1707, 0.0659], ["Se", 0.8668, 0.838, 0.0011], ["Se", 0.8666, 0.8369, 0.1313], ["W", 0.3664, 0.5038, 0.0659], ["Se", 0.0324, 0.1702, 0.0011], ["Se", 0.0334, 0.1715, 0.1312], ["W", 0.5328, 0.8371, 0.0663], ["Se", 0.1998, 0.5043, 0.001], ["Se", 0.1997, 0.5042, 0.1306], ["W", 0.5321, 0.3374, 0.0661], ["Se", 0.1999, 0.0039, 0.0014], ["Se", 0.1992, 0.0039, 0.131], ["W", 0.7002, 0.6717, 0.0657], ["Se", 0.3659, 0.3372, 0.0009], ["Se", 0.3647, 0.3363, 0.1307], ["W", 0.867, 0.004, 0.0665], ["Se", 0.5329, 0.671, 0.001], ["Se", 0.533, 0.6701, 0.131], ["W", 0.6993, 0.171, 0.0658], ["Se", 0.3675, 0.8385, 0.0011], ["Se", 0.3665, 0.8374, 0.1313], ["W", 0.8686, 0.5042, 0.0648], ["Se", 0.5319, 0.1715, 0.0015], ["Se", 0.5334, 0.1717, 0.1313], ["W", 0.0328, 0.8367, 0.066], ["Se", 0.6996, 0.5041, 0.0008], ["Se", 0.7034, 0.5047, 0.1289], ["W", 0.0325, 0.3371, 0.0658], ["Se", 0.7004, 0.0033, 0.0019], ["Se", 0.6997, 0.0046, 0.1312], ["O", 0.4155, 0.5607, 0.6615], ["O", 0.3509, 0.0148, 0.8747], ["Hf", 0.5835, 0.7866, 0.3423], ["Hf", 0.6993, 0.5188, 0.6371], ["O", 0.2256, 0.3983, 0.7316], ["Hf", 0.0983, 0.7869, 0.3431], ["Hf", 0.5397, 0.3991, 0.5261], ["O", 0.9929, 0.1124, 0.2779], ["O", 0.0562, 0.8349, 0.7189], ["Hf", 0.2655, 0.2286, 0.6103], ["O", 0.8379, 0.0232, 0.5792], ["O", 0.5625, 0.1411, 0.7852], ["O", 0.7907, 0.8487, 0.4832], ["O", 0.268, 0.4736, 0.2883], ["O", 0.2177, 0.9648, 0.3114], ["Hf", 0.8249, 0.516, 0.4308], ["O", 0.5233, 0.1603, 0.2806], ["Hf", 0.2154, 0.5279, 0.6743], ["O", 0.2949, 0.0844, 0.5893], ["O", 0.0958, 0.0777, 0.6568], ["Mg", 0.707, 0.0882, 0.7427], ["Mg", 0.628, 0.7881, 0.8034], ["O", 0.6417, 0.953, 0.3013], ["Hf", 0.3045, 0.6538, 0.8037], ["Mg", 0.0919, 0.2943, 0.3073], ["Mg", 0.9552, 0.0052, 0.3402], ["O", 0.7231, 0.6017, 0.3908], ["O", 0.2607, 0.6022, 0.5995], ["Mg", 0.1786, 0.5655, 0.5279], ["O", 0.7837, 0.7754, 0.7857], ["O", 0.5002, 0.9874, 0.5917], ["Hf", 0.4332, 0.455, 0.7281], ["Mg", 0.6454, 0.3616, 0.2706], ["O", 0.6391, 0.6021, 0.5744], ["O", 0.9055, 0.1228, 0.4742], ["O", 0.5665, 0.3422, 0.5991], ["O", 0.6406, 0.5812, 0.704], ["O", 0.0169, 0.388, 0.25], ["Hf", 0.4448, 0.4735, 0.2898], ["O", 0.6143, 0.6652, 0.2938], ["Hf", 0.4992, 0.1589, 0.4517], ["O", 0.2949, 0.2472, 0.2802], ["O", 0.7725, 0.8967, 0.3785], ["O", 0.1233, 0.5127, 0.8268], ["O", 0.8648, 0.7204, 0.6522], ["O", 0.993, 0.8588, 0.5573], ["O", 0.8949, 0.1805, 0.6644], ["O", 0.3283, 0.8435, 0.791], ["O", 0.0545, 0.4099, 0.3576], ["Hf", 0.1351, 0.8549, 0.4876], ["O", 0.0987, 0.0131, 0.4696], ["Mg", 0.8081, 0.7003, 0.5258], ["O", 0.3984, 0.785, 0.3449], ["O", 0.4769, 0.3383, 0.7704], ["Hf", 0.8146, 0.3195, 0.6669], ["Hf", 0.9937, 0.4748, 0.767], ["Mg", 0.7786, 0.649, 0.3174], ["Hf", 0.2424, 0.5823, 0.3462], ["O", 0.8394, 0.4705, 0.6095], ["O", 0.3565, 0.773, 0.6764], ["O", 0.3365, 0.9746, 0.4729], ["O", 0.7696, 0.1333, 0.3894], ["O", 0.6106, 0.2405, 0.518], ["Mg", 0.9519, 0.283, 0.4198], ["O", 0.6402, 0.3415, 0.42], ["Hf", 0.8462, 0.6974, 0.7368], ["O", 0.1832, 0.6292, 0.7386], ["O", 0.7806, 0.2197, 0.5907], ["O", 0.658, 0.9707, 0.8031], ["O", 0.5939, 0.0756, 0.8993], ["O", 0.567, 0.0076, 0.4601], ["O", 0.6911, 0.3869, 0.6945], ["O", 0.5435, 0.4435, 0.2282], ["Hf", 0.2128, 0.204, 0.4388], ["Mg", 0.5457, 0.4372, 0.3976], ["Hf", 0.9507, 0.0038, 0.5222], ["O", 0.1964, 0.7504, 0.5337], ["Mg", 0.8392, 0.7856, 0.4161], ["Mg", 0.0716, 0.2182, 0.6975], ["O", 0.9429, 0.8225, 0.3439], ["O", 0.5403, 0.7912, 0.4235], ["Hf", 0.5031, 0.9594, 0.8378], ["Hf", 0.4584, 0.6061, 0.5836], ["O", 0.8927, 0.3974, 0.4624], ["Hf", 0.6779, 0.0091, 0.6263], ["O", 0.9, 0.5765, 0.7712], ["O", 0.9433, 0.5796, 0.3677], ["O", 0.1519, 0.3384, 0.6351], ["O", 0.2665, 0.6406, 0.4248], ["Hf", 0.9828, 0.2367, 0.5906], ["O", 0.3911, 0.2379, 0.4899], ["O", 0.7573, 0.507, 0.5112], ["Hf", 0.9414, 0.4724, 0.3017], ["O", 0.3809, 0.403, 0.5665], ["Hf", 0.5045, 0.2224, 0.7194], ["O", 0.6729, 0.9326, 0.6953], ["Hf", 0.4014, 0.5753, 0.4483], ["O", 0.4721, 0.0526, 0.3762], ["Hf", 0.05, 0.887, 0.6383], ["Hf", 0.2418, 0.8414, 0.7184], ["O", 0.8469, 0.2873, 0.751], ["Hf", 0.7252, 0.9831, 0.4419], ["O", 0.5327, 0.516, 0.4667], ["O", 0.522, 0.3758, 0.326], ["Hf", 0.6425, 0.1114, 0.329], ["Hf", 0.3912, 0.8587, 0.4206], ["O", 0.3911, 0.2991, 0.6765], ["O", 0.1046, 0.1786, 0.5535], ["O", 0.549, 0.7994, 0.6079], ["Mg", 0.4895, 0.1465, 0.5811], ["O", 0.7745, 0.296, 0.3059], ["O", 0.6327, 0.1409, 0.6783], ["O", 0.1883, 0.8292, 0.6372], ["O", 0.2409, 0.3873, 0.4518], ["O", 0.8219, 0.5384, 0.2721], ["O", 0.3877, 0.6447, 0.5174], ["O", 0.0132, 0.4564, 0.6838], ["O", 0.0121, 0.3993, 0.5501], ["O", 0.4283, 0.5589, 0.3662], ["O", 0.1832, 0.8165, 0.4109], ["O", 0.9409, 0.7184, 0.4619], ["O", 0.0876, 0.1724, 0.3788], ["O", 0.3521, 0.0353, 0.7134], ["Hf", 0.8174, 0.3716, 0.5386], ["O", 0.1395, 0.6542, 0.3041], ["Mg", 0.5224, 0.753, 0.6891], ["Hf", 0.3725, 0.1433, 0.3232], ["O", 0.4546, 0.7662, 0.8544], ["O", 0.3596, 0.2059, 0.396], ["O", 0.4582, 0.645, 0.7626], ["Hf", 0.3327, 0.8103, 0.5989], ["H", 0.2159, 0.1953, 0.2587], ["H", 0.101, 0.4453, 0.2321], ["H", 0.9342, 0.0951, 0.2487], ["H", 0.6091, 0.5228, 0.2097], ["H", 0.2806, 0.0233, 0.8575], ["H", 0.3919, 0.0847, 0.901], ["H", 0.6233, 0.218, 0.8063], ["H", 0.6853, 0.1007, 0.9077]]}, "definitions": "The barrier for holes is the channel's valence edge less the insulator's, and that for electrons is the insulator's conduction edge less the channel's. By our own rule, the glass's valence edge passes over one filled level for every 20 anions, which in oxides usually puts it 0.2 to 0.7 eV under the highest, and with nitrogen can put it further. Its conduction edge passes over up to as many empty levels that are spread over fewer than ten atoms.", "run_times": ["r²SCAN and HSE06 on the channel in our DFT code, 2 runs (3 to 12 atoms): 24 to 45 s each on 16 vCPUs (AMD EPYC, Intel Xeon).", "melt, quench and vibrations of the glass with PET-MAD, 6 runs (108 atoms): 838 to 2,374 s each on 4 vCPUs (AMD EPYC, Intel Xeon).", "r²SCAN relaxation of the glass in our DFT code, 6 runs (108 atoms): 96 to 877 s each on 16 vCPUs (AMD EPYC).", "levels of the glass in our DFT code, once with HSE06 and twice with dielectric-dependent PBE0, 6 runs (108 atoms): 447 to 866 s each on 16 vCPUs (AMD EPYC).", "melt and quench of the film with PET-MAD, 16 runs (139 atoms): 1,595 to 2,445 s each on 4 vCPUs (AMD EPYC).", "relaxation of the sheet on the film with PET-MAD and D3, 16 runs (175 atoms): 423 to 785 s each on 4 vCPUs (AMD EPYC).", "r²SCAN+rVV10 relaxation of the stack in our DFT code, 16 runs (175 atoms): 116 to 274 s each on 16 vCPUs (AMD EPYC, Intel Xeon)."]}